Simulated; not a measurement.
{"property": "core-level binding energies and their shifts (XPS)", "surface": "TiN(111), with a full layer of NH in the places of the next N", "species": "HfF4 (hafnium tetrafluoride), adsorbed whole. Its Hf is bonded to 2 H and 3 N of the surface. It accepts 4 hydrogen bonds.", "structure_from": "r²SCAN+rVV10 in our DFT code relaxed it, after a search with a learned potential. It's the lowest structure found in which the adsorbate stays whole, and its reactions, which may lead lower, weren't searched for. In that functional it lies at -1.46 eV from the clean slab and the free adsorbate.", "series": ["Core levels after adsorption of compounds of Hf on TiN(111), with a full layer of NH in the places of the next N, changing the ligands", "Core levels after adsorption of the compounds MF4 on TiN(111), with a full layer of NH in the places of the next N, changing the central atom M", "Core levels after adsorption of HfF4 on TiN(111), changing how the surface is ended"], "slab": "The slab was cut from the bulk crystal, with 7 atomic layers, of which 4 are Ti. The lowest 3 are held at the bulk's places. A held layer of O covers its back. Here its cell has 48 Ti, 48 N, 12 H, 12 O, Hf and 4 F in all, on 0.93 nm², which makes 1.08 of the added species per nm². The full, ordered layer is an idealised ending.", "definition": "A binding energy is the energy that takes one electron out of that atom's core shell, with the other electrons relaxed and the nuclei held, as in the main line of an X-ray photoelectron spectrum (XPS). It counts from the Fermi level. For a shift from a gas, the clean face's work function is added. A shift is this line less the other, so that a positive one is a higher binding energy. Its initial-state part is the change in the depth of the shell's Kohn–Sham level without a hole, and its final-state part is the rest, which is negative where the hole is better screened. Satellites, multiplets and vibrations are left out.", "method": "Plane-wave PAW DFT in VASP 6.6.1, in r²SCAN, RPBE and PBEsol, all on that one structure, with a cutoff of 450 eV, real-space projectors, Gaussian smearing of 0.15 eV, a shifted 3×3 mesh, and the Coulomb kernel cut off across the vacuum. The PAW files are Ti_sv, N_GW, H, O, Hf_sv_GW and F. Each energy is the difference of two self-consistent total energies, with and without the hole (ΔSCF). The hole is spherical and has no spin, and the rest of the core is frozen. The runs have no spin. The electron goes to the Fermi level. Our own classical correction, for a charge and its mirror image with the calculated dipole, takes out the repulsion of the hole's periodic images. Charges are Bader's, from critic2, and count the hole's own. They're only a rough guide to a shift, since a hole makes its atom's basin swell, and the border between two atoms of one element moves easily. So a species' gain of Bader electrons overstates what the hole draws from the slab, most of all where its atom is bonded to the surface. A bond here is a distance within about 0.4 Å of the sum of two covalent radii.", "scale": "The calculation gives only differences, so each functional is made to match one measured line of each element, which no shift depends on: Hf 4f7/2 at 14.2 eV from the Fermi level in hafnium (as given by the X-Ray Data Booklet); F 1s at 694.31 eV in HF gas (as given by Beach, 1985); N 1s at 405.52 eV in NH3 gas (as given by Jana and Herbert, 2023); Ti 2p3/2 at 453.8 eV from the Fermi level in titanium (as given by the X-Ray Data Booklet).", "known_errors": "Our lab check was on faces of metals, clean and with atoms or small molecules. r²SCAN missed 19 measured shifts of the substrate's own top atoms by 0.07 eV on average, or 20% of their mean size (RPBE by 0.06 eV and PBEsol by 0.06 eV), and by 0.1 at most, and had the right sign in 15 of the 15 of 0.2 eV or more. It missed 34 binding energies by 0.20 eV on average, or 0.05% (RPBE by 0.26 eV and PBEsol by 0.27 eV), and by 0.7 at most. In a change of those from one species or surface to another it missed by 0.29 eV, or 23% of the changes' mean size. That met our own marks. It had no case like this one, with such a species on this sort of substrate, so these values' errors may be larger. A transition metal's own line in a compound is less sure: r²SCAN missed 6 measured shifts of Ti, Cr, Fe and Co between gases by 0.45 eV on average, or 18% (HSE06 by 0.30 eV). The scale of Hf and Ti is set in a metallic crystal, and carries over to other materials less well. On such scales r²SCAN's binding energies of gases were off from measurements by -0.1 to +0.1 eV for Sn, -1.2 to -0.3 eV for Ti, -1.1 to -0.3 eV for Cr, +0.3 to +0.4 eV for Fe and +0.2 to +0.9 eV for Co (at most 0.3%), and no other element was tested. A distance between such a line and another element's has that error too, and shifts between like compounds should be surer. On the molecules by which we chose the PAW files, r²SCAN's shifts differed on average from those of all-electron PySCF, whose whole core relaxes, by 0.04 eV for Hf (2%; 3 molecules; 0.25 eV in the final-state part alone), 0.03 eV for F (3%; 8 molecules; 0.01 eV in the final-state part alone), 0.04 eV for N (1%; 8 molecules; 0.02 eV in the final-state part alone) and 0.09 eV for Ti (3%; 3 molecules; 0.10 eV in the final-state part alone). In tests on Al, Cu or Ru, a line moved by 0.02 eV on average and 0.07 at most with the holes twice as far apart, at the same coverage (6 holes, in PBEsol); by 0.01 eV on average and 0.02 at most with a finer k-mesh (6 holes, in PBEsol); by 0.04 eV on average and 0.14 at most with a cutoff of 600 eV and exact projectors (6 holes, in r²SCAN). At the top of a tall species the holes' distance moved one by 0.11 eV. No thicker slab of a metal was tested. No shift of a surface species from a free molecule was checked against measurements, and such a one also has the error of the face's vacuum level. The lines are for this coverage, and include the field of the species in the other cells. In three PBEsol tests outside metals, a quarter of the coverage moved a line by 0.14 to 0.37 eV, or 14 to 27% of the species' change to the vacuum level. A line also depends on its structure: bonds 0.02 Å shorter moved one molecule's Hf 4f by 0.22 eV.", "substrate": {"about": "Its own lines are of a hole in a supercell of 128 atoms of the bulk crystal, at the slab's calculated lattice. The scales' crystals have lattices of their own, so even a pure metal's line can differ a little from the one that sets its scale.", "binding_energy_eV": {"Ti 2p3/2": {"r²SCAN": 454.73, "RPBE": 454.75, "PBEsol": 454.76}, "N 1s": {"r²SCAN": 397.22, "RPBE": 397.22, "PBEsol": 397.43}}, "clean_face's_work_function_eV": {"r²SCAN": 2.43, "RPBE": 2.39, "PBEsol": 2.54}, "work_function_with_the_species_in_r²SCAN_eV": 5.41}, "lines": [{"line": "Hf 4f7/2", "atom": "Hf1", "which_is": "Hf in HfF4, bonded to 4 F, and to 3 N of the surface", "atoms_like_it_with_itself": 1, "bond_lengths_ang": {"F": [1.97, 1.98, 1.98, 1.98], "surface N": [2.35, 2.36, 2.63]}, "height_over_the_clean_face's_outermost_heavy_atom_ang": 1.8, "binding_energy_eV": {"r²SCAN": 16.42, "RPBE": 16.1, "PBEsol": 15.98}, "shifts": [{"from": "free HfF4's Hf bonded to 4 F", "eV": {"r²SCAN": -6.36, "RPBE": -6.32, "PBEsol": -6.34}, "initial-state_part_in_r²SCAN_eV": -3.47, "final-state_part_in_r²SCAN_eV": -2.89}], "in_r²SCAN": {"bader_charge_without_and_with_the_hole_e": [2.68, 2.79], "species'_gain_of_bader_electrons_with_the_hole": 0.62, "correction_for_the_hole's_images_already_included_eV": -0.06}}, {"line": "F 1s", "atom": "F2", "which_is": "F in HfF4, bonded to Hf", "atoms_like_it_with_itself": 4, "bond_lengths_ang": {"Hf": [1.98]}, "hydrogen_bonds": ["accepted from N, 1.86 Å from the H"], "height_over_the_clean_face's_outermost_heavy_atom_ang": 2.5, "binding_energy_eV": {"r²SCAN": 683.73, "RPBE": 683.61, "PBEsol": 683.72}, "shifts": [{"from": "free HfF4's F bonded to Hf", "eV": {"r²SCAN": -6.43, "RPBE": -6.42, "PBEsol": -6.36}, "initial-state_part_in_r²SCAN_eV": -4.35, "final-state_part_in_r²SCAN_eV": -2.08}], "in_r²SCAN": {"bader_charge_without_and_with_the_hole_e": [-0.73, 0.01], "species'_gain_of_bader_electrons_with_the_hole": 0.29, "range_of_the_like_atoms'_initial-state_shifts_from_this_one_eV": [-0.01, 0.07], "correction_for_the_hole's_images_already_included_eV": -0.19}}, {"line": "N 1s", "atom": "N3", "which_is": "surface N bonded to H and 3 Ti, and to Hf of the species", "atoms_like_it_with_itself": 3, "bond_lengths_ang": {"H": [1.03], "Ti": [2.05, 2.05, 2.12], "species Hf": [2.36]}, "hydrogen_bonds": ["donated to F, 1.86 Å from the H"], "height_over_the_clean_face's_outermost_heavy_atom_ang": 0.0, "binding_energy_eV": {"r²SCAN": 396.75, "RPBE": 396.7, "PBEsol": 396.87}, "shifts": [{"from": "the substrate's own line", "eV": {"r²SCAN": -0.46, "RPBE": -0.52, "PBEsol": -0.56}, "initial-state_part_in_r²SCAN_eV": -1.01, "final-state_part_in_r²SCAN_eV": 0.55}], "in_r²SCAN": {"bader_charge_without_and_with_the_hole_e": [-1.6, -1.41], "range_of_the_like_atoms'_initial-state_shifts_from_this_one_eV": [-0.11, 0.0], "correction_for_the_hole's_images_already_included_eV": -0.01}}], "agreement_of_the_functionals": {"shifts_whose_sign_they_agree_on": 3, "shifts_whose_sign_they_disagree_on": 0, "their_mean_span": "0.07 eV, or 2% of the shifts' mean size"}, "clean_face's_top_atoms'_binding_energies_in_r²SCAN_eV": ["N bonded to H and 3 Ti, 0.0 Å deep: 396.56", "N bonded to 6 Ti, 2.3 Å deep: 397.12"], "structure": {"about": "In Å, with z along the outward normal. The atoms with lines are numbered, and the rest of the species and the slab's nearest atoms follow.", "cell_ang": [[10.347, 0.0, 0.0], [-5.174, 8.961, 0.0], [0.0, 0.0, 22.0]], "atoms": ["Hf1 0.00 0.00 0.00", "F2 -1.76 -0.53 0.75", "N3 -1.56 0.21 -1.76", "F 1.81 0.51 0.60", "F 0.49 -1.76 0.77", "F -0.52 1.81 0.60", "H -2.16 0.17 -0.93", "H 1.22 -1.78 -0.93", "Ti -0.76 -1.30 -2.90", "Ti -0.74 1.72 -2.88", "H -1.48 3.05 -0.79", "H 3.37 0.25 -0.78", "Ti -3.34 0.22 -2.90", "H 1.17 2.04 -0.85", "N 0.95 -1.24 -1.76", "N 0.96 1.68 -1.78", "H -1.58 -2.72 -0.77", "N 0.12 0.22 -4.09", "N -2.47 -1.28 -4.11", "N -2.47 1.72 -4.10", "H -4.15 -1.26 -0.77", "H 0.98 -4.22 -0.77", "N -1.60 3.21 -1.79", "N 3.57 0.22 -1.79", "N -1.60 -2.77 -1.79", "N -4.18 -1.27 -1.79", "N -4.18 1.70 -1.79", "H -4.20 1.67 -0.78", "Ti 1.85 0.23 -2.88", "H 3.54 3.19 -0.77"]}, "run_times": ["the ground state of a slab in VASP, in PBEsol and then RPBE and then r²SCAN (125 atoms): 3,391 s on 16 vCPUs (Intel Xeon).", "a core hole of a slab in VASP, in PBEsol and then RPBE and then r²SCAN, 3 runs (125 atoms): 2,258 to 3,311 s each on 16 vCPUs (Intel Xeon)."]}